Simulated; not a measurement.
{"formula": "MgS", "space_group": "F-43m", "property": "point defect", "of": {"defect": "Sc on Mg's site"}, "method": {"name": "r²SCAN supercell at one k-point, searched from several starting structures in PBEsol, corrected for its size, and set against HSE06's band edges", "program": "VASP 6.6.1, with our DFT code for the band edges and the permittivity, and pydefect 0.10.1 for the correction", "known_error": "Twenty donors' levels were 0.15 eV from measured ones on average, but the seven deeper than 0.1 eV were 0.4 off and the worst 1.4; formation energies were 0.5 eV off for Schottky and Frenkel pairs, nearly all in halides, and a like calculation of neutral oxygen vacancies was 0.8 eV off."}, "notes": ["Aligned by the mean electrostatic potential, HSE06's valence-band top lies 0.44 eV below r²SCAN's, and its conduction-band bottom 0.04 eV below r²SCAN's, whose gap is 4.13 eV with the supercell's settings. Unless it is said below, a deep level stays put while those edges move, so its depth changes by that edge's shift.", "Where Sc has a partly filled d or f shell, its levels are less sure, since r²SCAN misplaces such a shell.", "The remaining notes are on the crystal's structure and ground state.", "The gap in r²SCAN is typically 20 to 30% too narrow, by our tests."], "caution": "Some of these results are doubtful; see the notes after them.", "values": {"host_band_gap_eV": 4.53, "stable_charges": [1, 0], "further_charges_may_be_stable": true, "transition_levels": [{"charges": "+1/0", "above_valence_band_eV": null, "below_conduction_band_eV": null}], "formation_energy_with_fermi_level_at_valence_band_top_eV": {"+1": -2.21, "0": null}, "formation_energy_with_fermi_level_in_mid_gap_eV": 0.05, "growth_for_these_energies": {"favours_the_defect": "most", "chemical_potentials_from_elements_at_0_K_eV": {"Sc": -1.14, "Mg": -0.18}, "in_equilibrium_with": ["solid ScS (structure by analogy)"]}, "unpaired_electrons": {"+1": 0, "0": 1}}, "structure": {"cell": {"a": 5.663}, "sites": [["Mg", "4a", 0, 0, 0], ["S", "4c", 0.25, 0.25, 0.25]], "relaxed_in": "r²SCAN", "starting_structure": "a calculated one from the Open Quantum Materials Database"}, "ground_state": {"method": "r²SCAN", "program": "our DFT code", "energy_above_hull_meV_per_atom": 31, "magnetic_order": "none"}, "notes_on_the_results": {"notes": ["Charges from +1 to −3 were calculated, in a supercell of 54 atoms whose images lie 12.0 Å apart. There, at one mean-value k-point, away from Γ, VASP relaxed 19 defect structures with PBEsol, and then, with r²SCAN, the best at each charge that the defect held. A relaxation stops, often at its first step in the second functional, once it is predicted to gain under 4 meV more in the first or 8 meV in the second, and that gain is counted. One that runs out of steps may have up to 50 meV left. The size correction (after Kumagai and Oba) uses a static permittivity of 6.2.", "It isn't known whether the defect can turn negative.", "At a charge of +1, it has 4 S at 2.45 Å, where Mg had 4 S at 2.45 Å. At a charge of 0 the defect has the localised electron. 94% of its orbital is on one Sc. The Sc's 4 bonds to S, of 2.45 Å, lengthen by 0.12 Å.", "The following capture's numbers are only for information, and aren't settled, since the energy of one of its two charges isn't. At a charge of 0 the defect can capture a hole from the valence-band top, which frees 2.93 eV. The atoms then move, by 1.5 amu^½ Å in mass-weighted distance, and give 0.57 eV to phonons, so the emission peaks at 2.36 eV. Of that relaxation, 0.19 eV is the correction for the cell's size, mostly for the ions' polarisation beyond it. The motion and its forces are only those within the cell. By the forces that set off that motion, the phonons' mean energy is 41 meV, and so the Huang–Rhys factor is 14. That makes the band 0.36 eV wide at half its height in the cold, and 0.44 eV at 300 K. The two states' parabolas cross 2.4 eV up, which is the classical barrier to capture without light. Any error in HSE06's gap passes into these energies.", "At a charge of 0 the electron settles deeply on Sc, whose empty d levels r²SCAN may put far too low, so that charge's energy and levels aren't settled.", "These numbers aren't settled, and are only for information. With the Fermi level at the valence-band top, the formation energy came out at 0.72 eV at a charge of 0. A localised carrier's energy is from an orbital of the distorted cell without it, and moves with its band edge from r²SCAN to HSE06. Counted from the valence-band top, the runs put the level (+1/0) at 2.93 eV.", "With the Fermi level at the valence-band top, the formation energy is 6.41 eV at a charge of −1, 11.79 eV at −2 and 17.55 eV at −3. By these runs those charges are never stable, and in a larger cell the defect may not keep them.", "With the Fermi level less than 2.21 eV above the valence-band top its energy is below zero, so it would form until it had pushed the Fermi level back.", "Only the nearest neighbours are listed, so longer bonds may be left out. HSE06 often makes so wide a gap too narrow, by a few tenths of an eV or, in the widest, by over 2 eV, so levels may lie further from one edge or both than is given, and one just inside the true gap may be missed. The edges' error also passes into the formation energies of charged states, and of those with a shallow or localised carrier.", "The remaining notes are on the crystal's structure and ground state.", "The crystal lies 31 meV per atom above another structure of this formula, a measured one (COD 9008672) in space group Fm-3m."]}, "run_times": {"this_property": ["Our DFT code, r²SCAN single point (2 atoms, 6×6×6 k-mesh): 3 s on 4 vCPUs (Intel Xeon Platinum 8488C).", "Our DFT code, HSE06 single point with band energies (2 atoms, 5×5×5 k-mesh, bands at 2 k-points): 6 s on 16 vCPUs (AMD EPYC).", "Our DFT code, r²SCAN single point with band energies (2 atoms, 7×7×7 k-mesh, bands at 4 k-points): 3 s on 4 vCPUs (AMD EPYC 9R45).", "Our DFT code, r²SCAN DFPT Γ-point phonons, permittivity and Born charges with their ground state (2 atoms, 6×6×6 k-mesh, further k-points of its own for the field's response): 6 s on 4 vCPUs (Intel Xeon 6975P-C).", "pydefect, finite-size charge corrections, 26 runs: 2 to 3 s each on 4 vCPUs (AMD EPYC), summing to 56 s.", "Its runs, timed or not, include those on the perfect crystal, and any on an element, but not those behind its hull of competing phases."]}}